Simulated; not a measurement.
{"formula": "ZrP2O7", "space_group": "Pa-3", "property": "Seebeck coefficient against doping and temperature", "of": {"carriers": "holes"}, "method": {"name": "Boltzmann equation at a constant relaxation time, on HSE06's bands with spin–orbit coupling, as our own script fitted them to its levels and r²SCAN's", "program": "The DFT code and BoltzTraP2 26.3.1", "known_error": "In our only tests with gaps over 1 eV in r²SCAN, on three oxides and TiCoSb, whose gaps reach 2.2 eV, it fell short of all 14 measured coefficients, typically by a third. Our checks add no k-points between the lines that a note describes, so a value can occasionally be off by several times what they show, above all where many bands cross near an edge, as in a supercell."}, "notes": ["Each mass is that of one parabolic band with as many holes and the same conductivity or Seebeck coefficient.", "While one sign of carrier conducts, the coefficient depends on how the relaxation time changes with energy, and not on its length. The second set of values has scattering in proportion to the density of states, which in doped crystals missed measurements by more, nearly always falling short, and sometimes had the wrong sign.", "Doping only moves the Fermi level in the static crystal's bands, which is crude at 10²¹ per cm³. Phonon drag and polarons are left out, and whether the crystal can be so doped or so heated isn't calculated.", "The remaining notes are on the crystal's structure and ground state.", "A real form can lie above another if it is made at high pressure or temperature. DFT can also misrank two forms, as r²SCAN puts rutile above anatase, and hcp Co above bcc.", "The gap in r²SCAN is typically 20 to 30% too narrow, by our tests."], "caution": "Some of these results are doubtful; see the notes after them.", "structure": {"cell": {"a": 8.469}, "sites": [["Zr", "4a", 0, 0, 0], ["P", "8c", 0.3928, 0.3928, 0.3928], ["O", "4b", 0.5, 0.5, 0.5], ["O", "24d", 0.0572, 0.7241, 0.4217]], "relaxed_in": "r²SCAN", "starting_structure": "a calculated one from the Materials Project"}, "values": {"net_doping_per_cm3": [1e+18, 1e+19, 1e+20, 1e+21], "seebeck_coefficient_microvolt_per_K": {"300 K": [793, 595, 396, 195], "600 K": [830, 632, 434, 233], "900 K": [864, 666, 467, 269]}, "seebeck_coefficient_with_scattering_by_density_of_states_microvolt_per_K": {"300 K": [805, 607, 409, 212], "600 K": [855, 657, 458, 260], "900 K": [884, 686, 487, 289]}, "conductivity_over_relaxation_time_1e18_per_ohm_m_s": {"300 K": [0.0028, 0.028, 0.28, 2.6], "600 K": [0.0019, 0.019, 0.19, 1.7], "900 K": [0.0015, 0.015, 0.14, 1.4]}, "fermi_level_below_the_valence_band_top_eV": {"300 K": [-0.2, -0.14, -0.08, -0.02], "600 K": [-0.43, -0.31, -0.2, -0.07], "900 K": [-0.68, -0.5, -0.32, -0.14]}, "conductivity_mass_in_electron_masses": {"300 K": [9.9, 9.9, 10, 11], "600 K": [15, 15, 15, 16], "900 K": [19, 19, 19, 20]}, "seebeck_mass_in_electron_masses": {"300 K": [10, 10, 10, 9.2], "600 K": [6.8, 6.8, 6.8, 6.4], "900 K": [5.9, 5.9, 5.9, 5.7]}, "highest_power_factor_over_relaxation_time_1e10_W_per_m_K2_s": {"300 K": 9.9, "600 K": 9.5, "900 K": 10}, "doping_at_that_power_factor_per_cm3": {"300 K": 1e+21, "600 K": 1e+21, "900 K": 1e+21}, "seebeck_coefficient_at_that_power_factor_microvolt_per_K": {"300 K": 195, "600 K": 233, "900 K": 269}, "gap_of_these_bands_eV": 6.49}, "ground_state": {"method": "r²SCAN", "program": "dft", "energy_above_hull_meV_per_atom": 18, "magnetic_order": "none"}, "notes_on_the_results": {"notes": ["The holes are so heavy that they may hop rather than move in bands, which the calculation assumes.", "The bands are r²SCAN's, corrected by a fit to HSE06's own levels at 24 k-points. Near the edges the fit misses a point that is left out of it by about 1 meV, on average.", "The bands have a gap of 6.49 eV, against a gap of 5.30 eV in r²SCAN with spin–orbit coupling.", "Within 0.3 eV of their top, the valence bands have maxima at X (3 valleys, shared by 2 bands), at M (3 valleys, 0.11 eV lower), at M (one valley, 0.21 eV lower), at M (one valley, 0.23 eV lower) and further off at other points. Valleys with a barrier of under 15 meV between them count as one. Where two bands cross, the interpolation can make the crossing look like a valley.", "The sums count the calculated bands' states within 1.2 eV of the band edges, with BoltzTraP2's limit on the Fermi function's argument (fd._FD_XMAX) set to 60. For the second set, our script finds the mean squared velocity at each energy in bins of 0.005 meV, on up to eight randomly shifted k-meshes.", "BoltzTraP2 interpolated the bands from 126 k-points that symmetry leaves distinct, and misses further points near the edges by about 1 meV. The crystal's lattice planes lie up to 8.5 Å apart, so each k-point near a band edge was put on a line of 20 across the zone, at right angles to those planes. As a check, the sums were repeated with lines of half as many, with other random shifts. That changes the given tables of Seebeck coefficients and conductivities by 4% or less, with a coefficient's size taken as at least 86 μV/K and at most 500.", "The highest power factor is sought among the dopings of 10¹⁷ to 10²¹ per cm³ that give the coefficient the carriers' own sign, and leave the Fermi level within 0.5 eV of the gap. At 300, 600 and 900 K it is still rising at one of those limits.", "The remaining notes are on the crystal's structure and ground state.", "The crystal lies 18 meV per atom above another structure of this formula, one built by analogy with a form of HfP₂O₇, in space group P2_1/c."]}, "run_times": {"this_property": ["r²SCAN+SOC single point with band energies, 3 runs (40 atoms, 3×3×3 k-mesh): from 15 s (bands at 4 k-points) to 67 s (bands at 42 k-points) on 16 vCPUs (AMD EPYC), summing to 1.9 min.", "Gaussian-process model of a hybrid's correction to the bands, 3 runs: 2 s each on 4 vCPUs (AMD EPYC), summing to 6 s.", "HSE06+SOC single point with band energies, 4 runs (40 atoms, 2×2×2 k-mesh, light settings): from 65 s (bands at 2 k-points) to 2.0 min (bands at 6 k-points) on 32 vCPUs (AMD EPYC), summing to 6.8 min.", "r²SCAN+SOC single point with band energies, 2 runs (40 atoms, 3×3×3 k-mesh): 3.8 min (bands at 55 k-points) and 3.8 min (bands at 56 k-points) on 16 vCPUs (Intel Xeon).", "BoltzTraP2, band interpolation and Boltzmann transport, 2 runs (40 atoms, 34 bands): 24 s (126 irreducible k-points) and 31 s (56 irreducible k-points) on 4 vCPUs (AMD EPYC).", "BoltzTraP2, band interpolation and search for valleys (40 atoms, 34 bands, 21 irreducible k-points): 3 s on 4 vCPUs (AMD EPYC).", "Together these used 6.2 vCPU-hours."]}}